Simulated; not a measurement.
{"formula": "C8H9BCuF6N4", "space_group": "P4/nbm", "property": "orbital make-up of the electronic states", "method": {"name": "r²SCAN+rVV10, with Löwdin's projections of the states", "program": "our DFT code", "known_error": "In our tests on 61 crystals, our DFT code and VASP agreed within 0.05 eV on a centre and 1 point on a share nine times in ten, but another choice of orbitals often changes a share by 10 to 60% of itself, and typically moves a centre by 0.1 eV, or by 0.3 for an early metal's d and 0.7 for a metal's p."}, "notes": ["Our DFT code projects the states on free atoms' orbitals, made orthogonal by Löwdin's method, and our own script averages over energy, so counts and shares are approximate.", "A shell's centre is the mean energy of the middle 80% of its filled states, over all its element's atoms, and its marks are the means around their 10% and 90% points. Its count includes its share of the bonds, so a formally empty shell has one too.", "What a shell has below the lowest energy that is counted, as in the 2s bands of N, O and F, is left out, so its count can be short.", "Energies are from the valence-band top, and states are counted down to −12 eV. A shell may have gaps between its marks, so its centre is a mean and needn't be a level. Weight in a distant band can pull a mark far out, and the centre too.", "The shares of the highest filled and the lowest empty state are means over any states that are degenerate with them. Those within 0.3 eV can differ, since a flatter band nearby can outweigh that state.", "The rest of the states lies in shells that aren't named, such as most elements' outer s, or in no orbital, as between the atoms. Most metals' empty p shells aren't projected on, so their neighbours' counts and shares take in part of that weight.", "The remaining notes are on the crystal's structure and ground state.", "Without a U, the gap in r²SCAN+rVV10 of a compound with moments on an open d shell can be several times too narrow.", "r²SCAN+rVV10 can choose the wrong magnetic order, or give one to a crystal that really has none."], "structure": {"origin_choice": 2, "cell": {"a": 9.549, "c": 6.597}, "sites": [["Cu", "2a", 0.25, 0.25, 0], ["B", "2d", 0.75, 0.25, 0.5], ["C", "16n", 0.0087, 0.0938, 0.1512], ["N", "8i", 0.1013, 0.1013, 0], ["H", "2b", 0.25, 0.25, 0.5], ["H", "16n", 0.0167, 0.1698, 0.2723], ["F", "4g", 0.25, 0.25, 0.3298], ["F", "8m", 0.1646, 0.8354, 0.3781]], "relaxed_in": "r²SCAN+rVV10", "starting_structure": "a measured one from the Crystallography Open Database"}, "values": {"filled_shells": {"Cu 3d": {"electrons_per_atom": 9.2, "centre_eV": -2.38, "lower_mark_eV": -5.0, "upper_mark_eV": -0.6}, "B 2p": {"electrons_per_atom": 0.8, "centre_eV": -6.75, "lower_mark_eV": -7.0, "upper_mark_eV": -5.9}, "C 2p": {"electrons_per_atom": 2.4, "centre_eV": -5.81, "lower_mark_eV": -9.1, "upper_mark_eV": -2.2}, "N 2p": {"electrons_per_atom": 3.2, "centre_eV": -5.52, "lower_mark_eV": -9.0, "upper_mark_eV": -2.6}, "H 1s": {"electrons_per_atom": 0.6, "centre_eV": -6.71, "lower_mark_eV": -9.0, "upper_mark_eV": -4.4}, "F 2p": {"electrons_per_atom": 5.6, "centre_eV": -4.28, "lower_mark_eV": -7.4, "upper_mark_eV": -2.9}}, "shares_within_0.3_eV_of_the_valence_band_top_percent": {"Cu 3d": 66, "F 2p": 16, "N 2p": 9, "C 2p": 2, "H 1s": 1, "the rest": 6}, "shares_within_0.3_eV_of_the_conduction_band_bottom_percent": {"Cu 3d": 58, "N 2p": 24, "C 2p": 4, "H 1s": 3, "the rest": 12}, "shares_of_the_highest_filled_state_percent": {"Cu 3d": 63, "F 2p": 18, "N 2p": 9, "C 2p": 2, "H 1s": 2, "the rest": 6}, "shares_of_the_lowest_empty_state_percent": {"Cu 3d": 58, "N 2p": 23, "C 2p": 4, "H 1s": 3, "the rest": 12}}, "ground_state": {"method": "r²SCAN+rVV10", "program": "our DFT code", "energy_above_hull_meV_per_atom": 228, "magnetic_order": "antiferromagnetic"}, "run_times": {"this_property": ["Our DFT code, r²SCAN+rVV10 single point with density of states (58 atoms, 36 k-points, 324-point k-mesh for the density of states, spin-polarised): 3.7 min on 16 vCPUs (AMD EPYC)."]}}